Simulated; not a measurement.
{"formula": "Na4Ra3P4", "space_group": "Immm", "property": "relaxed structure and formation energy", "method": {"name": "r²SCAN+rVV10", "program": "dft", "known_error": "On compounds with a large volume per atom in our tests, it missed measured formation enthalpies by 0.06 eV per atom and volumes by 1.7% on average."}, "notes": ["A learned potential took the relaxation's first steps, and DFT finished it. No distortion of lower symmetry was looked for, except any that an order of spins or orbitals brings, so the crystal may be unstable against one.", "The values with spin–orbit coupling rest on a further run, with no atom moved. All the others leave it out.", "The hull is built from a list of measured and predicted phases of these elements, in the same method. Most of those were relaxed by a learned potential and then loosely by DFT, which in a few left the potential's cell as it was.", "A label such as Ra1 counts that element's sites, in the structure's order.", "The formation energy is relative to bcc Na, bcc Ra and black P (measured enthalpies usually start from red P or else from white P, which lies higher).", "Our list of phases has no other structure of this formula, so none was compared.", "Nearly all the compounds of Ra from which the hull is built are copies of like elements' compounds, so a missing competing phase is likelier than usual.", "Radium has no stable isotope, so this crystal is radioactive."], "caution": "Some of these results are doubtful; see the notes after them.", "values": {"formation_energy_eV_per_atom": -0.828, "energy_above_hull_meV_per_atom": 0, "cohesive_energy_eV_per_atom": 2.99, "band_gap_eV": 0.58, "gap_is_direct": false, "least_direct_gap_eV": 0.68, "density_g_per_cm3": 4.98, "volume_Å3_per_atom": 27.1, "magnetic_order": "none", "formation_energy_with_spin_orbit_eV_per_atom": -0.829, "band_gap_with_spin_orbit_eV": 0.59, "least_direct_gap_with_spin_orbit_eV": 0.65, "dimensions_of_bonding": 3, "is_polar": false, "nearest_neighbours_Å": {"P–P": 2.29, "Na–P": 2.92, "Ra–P": 3.38}, "neighbours": {"Na": "4 P (2 at 2.92, 1 at 2.93 and 1 at 3.06 Å) and 1 Na at 3.00 Å [NaP₄ tetrahedron, angles 106 to 114°]", "Ra1": "6 P (2 at 3.38 and 4 at 3.58 Å) [RaP₆ octahedron, angles 87 to 93°]", "Ra2": "8 P (4 at 3.41, 2 at 3.61 and 2 at 3.97 Å) and 6 Na (4 at 3.42 and 2 at 3.52 Å)", "P1": "1 P at 2.29 Å, 2 Na at 3.06 Å and 6 Ra (4 at 3.41 and 2 at 3.58 Å)", "P2": "6 Na (4 at 2.92 and 2 at 2.93 Å) and 5 Ra (1 at 3.38, 2 at 3.61 and 2 at 3.97 Å)"}, "lowest_mixture_of_other_formulas": [{"formula": "NaRaP", "space_group": "P-62m", "share_of_atoms": 0.77, "formation_energy_eV_per_atom": -0.879, "structure_is_by_analogy": true}, {"formula": "Na5P4", "space_group": "C2/m", "share_of_atoms": 0.193, "formation_energy_eV_per_atom": -0.507, "structure_is_by_analogy": true}, {"formula": "Ra3P4", "space_group": "Fdd2", "share_of_atoms": 0.037, "formation_energy_eV_per_atom": -1.04, "structure_is_by_analogy": true}], "energy_above_that_mixture_meV_per_atom": -15}, "structure": {"cell": {"a": 4.907, "b": 7.493, "c": 16.217}, "sites": [["Na", "8l", 0, 0.3001, 0.3242], ["Ra", "2a", 0, 0, 0], ["Ra", "4j", 0.5, 0, 0.3722], ["P", "4h", 0, 0.1529, 0.5], ["P", "4i", 0, 0, 0.2086]], "relaxed_in": "r²SCAN+rVV10", "before_relaxation": {"source": "a guess, made by putting other elements into another crystal's structure, with its cell estimated from like compounds, by learned potentials and a fit to DFT's volumes", "space_group": "Immm", "cell": {"a": 4.942, "b": 7.731, "c": 16.402}, "sites": [["Na", "8l", 0, 0.3008, 0.3255], ["Ra", "2a", 0, 0, 0], ["Ra", "4j", 0.5, 0, 0.3728], ["P", "4h", 0, 0.1474, 0.5], ["P", "4i", 0, 0, 0.209]]}}, "notes_on_the_results": {"notes": ["With a gap as narrow as this crystal's, r²SCAN+rVV10 can put the wrong valley lowest, as it does in Ge.", "Through its 4 P, Na shares faces with 3 Ra, edges with 3 Na and 2 Ra, and corners with 10 Na (Na–P–Na 100 to 159°) and 8 Ra. Through its 6 P, Ra1 shares faces with 4 Ra, edges with 8 Na and 2 Ra, and corners with 4 Na and 12 Ra (Ra–P–Ra 137 to 138°). Through its 8 P, Ra2 shares faces with 6 Na and 5 Ra, edges with 6 Ra, and corners with 14 Na and 8 Ra.", "The relaxed crystal is itself among the listed phases, one built by analogy with a form of Na₄Ba₃P₄.", "No moments survive from a start with parallel spins.", "The band gap is indirect, from the zone-boundary point k = (0, 0, 1) to a point near k = (0, 0.49, 0). The least direct gap lies at a point near k = (0, 0.48, 0). Here k is in the reciprocal axes of the conventional cell.", "At its size, the gap in r²SCAN+rVV10 is typically 20 to 40% too narrow, by our tests, and can be under half the real one."]}, "run_times": {"relaxation_and_ground_state": ["The learned potential PET-MAD, first guess at the structure, which DFT may not use (11 atoms): 11 s on 4 vCPUs (AMD EPYC).", "r²SCAN+rVV10 single point, 3 runs (11 atoms): from 37 s (48 k-points) to 94 s (45 k-points, spin-polarised) on 4 vCPUs (Intel Xeon), summing to 3.0 min.", "r²SCAN+rVV10 relaxation (11 atoms, 60 k-points, 6 steps): 65 s on 16 vCPUs (Intel Xeon).", "r²SCAN+rVV10 single point with band energies (11 atoms, 96 k-points, bands at 79 k-points): 25 s on 16 vCPUs (Intel Xeon).", "r²SCAN+rVV10 single point with band energies (11 atoms, 96 k-points, bands at 12 k-points): 57 s on 4 vCPUs (Intel Xeon).", "r²SCAN+rVV10+SOC single point with band energies (11 atoms, 48 k-points, bands at 9 k-points): 73 s on 16 vCPUs (Intel Xeon).", "Together these used 60 vCPU-minutes."]}}